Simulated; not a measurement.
{"formula": "CrNi6Rh2", "space_group": "C2/m", "property": "magnetic ground state among collinear orders", "method": {"name": "r²SCAN", "program": "dft", "known_error": "On metals of V to Ni other than oxides and halides in our tests, it told rightly whether a magnet has a net moment or is an antiferromagnet in 82 of 96, made strong magnets' net moments 14% too large on average, and gave moments to 13 of 22 that have no magnetic order. Its competing phases and elements may have used any of our builds. Put on one zero, their energies agreed within 0.13 meV per atom in nine of ten, but about one magnetic run in fifty ended in another state."}, "notes": ["The moments are spins alone, and a site's is that within a sphere whose radius is about 0.4 of its atom's shortest bond.", "A label such as Ni1 counts that element's sites, in the structure's order.", "Moments that are too large can reverse the polarisation's sign, as they do in iron.", "r²SCAN puts the magnetic metals Cr, Fe and Co too low in energy beside many of their compounds, so one that has been made can seem unstable, most of all where that element is among its competing phases.", "In our tests r²SCAN made most magnetic metals' net moments too large, a few by over half. A weak moment can be several times too large, and even a large one may not be real."], "caution": "Some of these results are doubtful; see the notes after them.", "values": {"magnetic_order": "ferrimagnetic", "kind_of_order_is_decided_in_this_method": true, "net_moment_μB_per_formula_unit": 2.57, "magnetisation_T": 0.29, "site_moments_μB": {"Cr": -2.55, "Ni1": 0.77, "Ni2": 0.77, "Ni3": 0.75, "Rh": 0.57}, "spin_polarisation_at_fermi_level_percent": -64, "list_of_orders": [{"order": "parallel spins on Cr with Ni1, Ni2, Ni3 and Rh opposed", "energy_meV_per_magnetic_atom": -33}, {"order": "spins opposed in none of the Ni3–Ni3 pairs at 2.47 Å, half of the Cr–Ni3 pairs at 2.57 Å and half at 5.68 Å", "energy_meV_per_magnetic_atom": -24}, {"order": "parallel spins", "energy_meV_per_magnetic_atom": 0}, {"order": "spins opposed in all of the Ni3–Ni3 pairs at 2.47 Å, all of the Cr–Ni3 pairs at 2.57 Å and 2/3 at 5.68 Å (0.5 μB on Ni)", "energy_meV_per_magnetic_atom": 16.2}]}, "structure": {"cell": {"a": 10.817, "b": 3.562, "c": 5.717, "beta": 108.56}, "sites": [["Cr", "2a", 0, 0, 0], ["Ni", "4i", 0.1151, 0, 0.6734], ["Ni", "4i", 0.2251, 0, 0.3347], ["Ni", "4i", 0.3275, 0, 0.9992], ["Rh", "4i", 0.4439, 0, 0.6707]], "relaxed_in": "r²SCAN", "starting_structure": "a calculated one from the Alexandria database"}, "ground_state": {"method": "r²SCAN", "program": "dft", "energy_above_hull_meV_per_atom": 50}, "notes_on_the_results": {"notes": ["By their coarse meshes of k-points, the list's energies can be several meV off.", "The polarisation is averaged over about 0.1 eV, and is negative since it favours the minority spin.", "Spins are parallel out to 2.53 Å, and opposed in all of the Cr–Ni1 pairs at 2.55 Å and in all of the Cr–Ni2 pairs at 2.57 Å.", "This is the lowest state found from 15 collinear starts. The list's distances and energies, per Cr or Ni atom, are from rougher runs with fewer k-points, on the structure relaxed from parallel spins. With the two compared states relaxed and with the full k-points, the best other state whose large spins aren't parallel lies 9.7 meV per Cr or Ni atom higher. The list leaves out further states, from +16.3 up."]}}